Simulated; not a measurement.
{"formula": "Ni6GaSb", "space_group": "P4/mmm", "property": "magnetic ground state among collinear orders", "method": {"name": "r²SCAN", "program": "dft", "known_error": "On metals of V to Ni other than oxides and halides in our tests, it told rightly whether a magnet has a net moment or is an antiferromagnet in 82 of 96, made strong magnets' net moments 14% too large on average, and gave moments to 13 of 22 that have no magnetic order. Its competing phases and elements may have used one too. Put on one zero, their energies agreed within 0.13 meV per atom in nine of ten, but about one magnetic run in fifty ended in another state."}, "notes": ["The moments are spins alone, and a site's is that within a sphere whose radius is about 0.4 of its atom's shortest bond.", "A label such as Ni1 counts that element's sites, in the structure's order.", "The values with spin–orbit coupling rest on a further run, with no atom moved and the spins started along c. All the others leave it out.", "Plain r²SCAN's moments in the antiferromagnetic metals that we tested were about right where the measured ones are large, but 1 to 2 μB too high where those are about 2 μB or less. Plain r²SCAN also gives moments, small or large, to many metals that have no magnetic order."], "caution": "Some of these results are doubtful; see the notes after them.", "structure": {"cell": {"a": 3.623, "c": 7.188}, "sites": [["Ni", "1a", 0, 0, 0], ["Ni", "1b", 0, 0, 0.5], ["Ni", "4i", 0, 0.5, 0.2397], ["Ga", "1c", 0.5, 0.5, 0], ["Sb", "1d", 0.5, 0.5, 0.5]], "relaxed_in": "r²SCAN", "starting_structure": "a calculated one from the Alexandria database"}, "values": {"magnetic_order": "antiferromagnetic", "kind_of_order_is_decided_in_this_method": false, "net_moment_μB_per_formula_unit": 0.0, "site_moments_μB": {"Ni1": [0.19, -0.19], "Ni3": [0.14, -0.14]}, "with_spin_orbit": {"sizes_of_spin_moments_μB": {"Ni": {"from": 0.0, "to": 0.21}}}, "without_it_on_the_same_k_points": {"sizes_of_spin_moments_μB": {"Ni": {"from": 0.0, "to": 0.22}}}, "list_of_orders": [{"order": "the ground state's order (spins opposed in none of the Ni1–Ni1 pairs at 3.62 Å and all at 7.18 Å)", "energy_meV_per_magnetic_atom": -0.2}, {"order": "parallel spins", "energy_meV_per_magnetic_atom": 0}, {"order": "spins opposed in half of the Ni1–Ni1 pairs at 3.62 Å and none at 7.18 Å", "energy_meV_per_magnetic_atom": 0.4}, {"order": "no moments", "energy_meV_per_magnetic_atom": 1.0}]}, "ground_state": {"method": "r²SCAN", "program": "dft", "energy_above_hull_meV_per_atom": 6}, "notes_on_the_results": {"notes": ["By their coarse meshes of k-points, the list's energies can be several meV off.", "The magnetic order is undecided, since the lowest states are too close to rank with confidence. One of them has a net moment of 0.4 μB per formula unit, and the values are for another. Spins are parallel out to 3.62 Å, and opposed in all of the Ni3–Ni3 pairs at 3.74 Å and in none at 4.29 Å. The spins form (001) layers 1.7 to 3.7 Å apart, three up and three down. DFT often gives a metal weak moments that the real one lacks, so this one's may not be real.", "This is the lowest state found from seven collinear starts. The list's distances and energies, per magnetic atom, are from rougher runs with fewer k-points, on the structure relaxed from parallel spins. With the two compared states relaxed and with the full k-points, this state lies 0.2 meV per magnetic atom below parallel spins. The atoms that count as magnetic here are 5/6 of the Ni."]}}